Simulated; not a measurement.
{"formula": "Hf3Cu4Si4", "space_group": "Immm", "property": "surface energy and work function", "of": {"face": "(1 2 1)", "termination": "Cu, with Si at 0.16 Å beneath it as cut"}, "method": {"name": "r²SCAN on a slab", "program": "dft", "known_error": "In our r²SCAN tests, work functions were 0.2 eV too low on average and up to 0.7 (37 faces of 16 crystals), and five elements' mean surface energies within 21% of measurement; compounds' are untested."}, "notes": ["The surface stress is rough: in our test on one face of a metal, it went from 0.8 to 1.9 N/m with the mesh and the thickness.", "The cut breaks 15.1 Hf–Cu (2.82 to 3.19 Å), 12.1 Hf–Si (2.76 to 2.85 Å), 9.1 Cu–Si (2.37 to 2.44 Å), 6.0 Cu–Cu (2.44 to 2.93 Å), 6.0 Hf–Hf (3.55 Å) and 1.5 Si–Si (2.43 Å) bonds per nm², for the two new faces together.", "The slab is bare and stoichiometric. A learned potential (PET-OMat) chose its cut and starting positions, from which r²SCAN relaxed it. A reconstruction may have been missed, and no other thickness was tried.", "The values leave out spin–orbit coupling."], "structure": {"cell": {"a": 3.896, "b": 6.33, "c": 12.944}, "sites": [["Hf", "2a", 0, 0, 0], ["Hf", "4j", 0.5, 0, 0.3758], ["Cu", "8l", 0, 0.3069, 0.3297], ["Si", "4h", 0, 0.1919, 0.5], ["Si", "4i", 0, 0, 0.2155]], "relaxed_in": "r²SCAN", "starting_structure": "a calculated one from the Materials Project", "slab": {"atoms": 55, "thickness_A": 12.1, "surface_cell": {"a": 7.46, "b": 9.28, "gamma": 107.2}}}, "values": {"surface_energy_J_per_m2": 1.51, "work_function_eV": 4.38, "tensile_surface_stress_averaged_over_directions_N_per_m": 2.3, "outer_atoms_move_out_from_slab_middle_A": {"Cu": -0.12}}, "ground_state": {"method": "r²SCAN", "program": "dft", "energy_above_hull_meV_per_atom": 2, "magnetic_order": "none"}, "run_times": {"this_property": ["The learned potential PET-OMat, first guess at the structure, which DFT may not use (11 atoms): 9 s on 4 vCPUs (AMD EPYC).", "The learned potential PET-OMat, screening and relaxations of candidate slabs, 3 runs (at most 112 atoms): from 43 s (1 face) to 5.1 min (13 faces) on 16 vCPUs (AMD EPYC), summing to 7.3 min.", "r²SCAN relaxation in a fixed cell, 4 runs (cell with vacuum): from 34 s (22 atoms, 60 k-points, 5 steps) to 99 s (55 atoms, 20 k-points, 6 steps) on 16 vCPUs (AMD EPYC), summing to 4.6 min.", "r²SCAN single point, 8 runs: from 35 s (22 atoms, 126 k-points, cell with vacuum) to 2.1 min (55 atoms, 48 k-points, cell with vacuum) on 16 vCPUs (AMD EPYC), summing to 11 min.", "Together these used 6.0 vCPU-hours.", "These runs were for 4 cuts of its faces together."]}}